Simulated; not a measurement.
{"formula": "CaBi6O4(AsO4)4", "space_group": "P-1", "property": "spin–orbit splittings at the band edges", "method": {"name": "r²SCAN with spin–orbit coupling", "program": "dft", "known_error": "In our tests on 11 semiconductors with no atom heavier than tellurium, r²SCAN's split-off energies were typically 5% under the measured ones (in Carrier and Wei, arXiv:cond-mat/0403409), while its gaps are usually too narrow, and its spin splittings have had only one test against measurement (Sakano et al., arXiv:1205.3005)."}, "notes": ["The bands, and so the gap, were made self-consistent with spin–orbit coupling, with no atom moved.", "The crystal has an inversion, which with time reversal keeps every level twofold, so no band's spins are split.", "Coordinates of k are in the reciprocal axes of the conventional cell.", "The remaining notes are on the crystal's structure and ground state.", "With spin–orbit coupling a gap in r²SCAN is usually too narrow, so it needn't be nearer the real one than the gap without."], "caution": "The crystal's structure or ground state is in some doubt; see the notes after the results.", "structure": {"cell": {"a": 7.041, "b": 7.802, "c": 9.405, "alpha": 106.42, "beta": 94.59, "gamma": 112.38}, "sites": [["Ca", "1a", 0, 0, 0], ["Bi", "2i", 0.1939, 0.7103, 0.6722], ["Bi", "2i", 0.3428, 0.131, 0.5168], ["Bi", "2i", 0.4308, 0.7921, 0.0769], ["As", "2i", 0.0522, 0.2696, 0.763], ["As", "2i", 0.34, 0.3892, 0.2536], ["O", "2i", 0.0659, 0.8077, 0.4224], ["O", "2i", 0.1058, 0.2267, 0.2669], ["O", "2i", 0.1141, 0.831, 0.1335], ["O", "2i", 0.1565, 0.5185, 0.8346], ["O", "2i", 0.2396, 0.1817, 0.7572], ["O", "2i", 0.3295, 0.9084, 0.8966], ["O", "2i", 0.3401, 0.2985, 0.0675], ["O", "2i", 0.3524, 0.6192, 0.3065], ["O", "2i", 0.4504, 0.9711, 0.6335], ["O", "2i", 0.4601, 0.6123, 0.6351]], "relaxed_in": "r²SCAN", "starting_structure": "a guess, made by putting other elements into another crystal's structure, and relaxing or resizing it with learned potentials"}, "values": {"r²SCAN_gap_without_the_coupling_eV": 3.96, "r²SCAN_gap_with_the_coupling_eV": 3.47, "valence_top_at": "near k = (0.21, 0.38, −0.33)", "conduction_bottom_at": "near k = (0.44, 0.08, −0.1)", "valence_spin_splitting_meV": 0, "valence_spin_splitting_coefficient_α_eV_Å": 0, "conduction_spin_splitting_meV": 0, "conduction_spin_splitting_coefficient_α_eV_Å": 0}, "ground_state": {"method": "r²SCAN", "program": "dft", "energy_above_hull_meV_per_atom": 0, "magnetic_order": "none"}, "notes_on_the_results": {"notes": ["Without the coupling, neither edge is a threefold level that lies clear of the other bands, so no split-off energy is given.", "The remaining notes are on the crystal's structure and ground state.", "The ground state's band edges weren't searched for again with spin–orbit coupling, so its gap with that may be too wide.", "Without spin–orbit coupling, a wide gap in r²SCAN of an oxide of Bi is typically within about 10% of the measured edge of absorption."]}, "run_times": {"this_property": ["r²SCAN+SOC single point with band energies (31 atoms, 24 k-points, with a search for the band edges over many further k-points): 37 s on 16 vCPUs (AMD EPYC)."]}}